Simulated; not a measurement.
{"formula": "RhPdAuSn", "space_group": "Pmmm", "property": "electric field gradients and quadrupole couplings", "method": {"name": "r²SCAN", "program": "our DFT code", "known_error": "These runs use's own PAW data, which differ from the ground state's."}, "notes": ["The gradients are for atoms at rest. Vzz is the tensor's principal value of largest size. A coupling is the size of eQVzz/h, for the isotope's tabulated quadrupole moment Q (Stone, IAEA, INDC(NDS)-0833, 2021).", "Spin–orbit coupling is left out, which can move the gradients at and beside Au and Sn. In our tests it moved some heavy elements' by next to nothing, and Bi's in Bi₂Se₃ by over half."], "caution": "Some of these results are doubtful; see the notes after them.", "structure": {"cell": {"a": 3.798, "b": 4.071, "c": 4.241}, "sites": [["Rh", "1a", 0, 0, 0], ["Pd", "1g", 0, 0.5, 0.5], ["Au", "1d", 0.5, 0, 0.5], ["Sn", "1f", 0.5, 0.5, 0]], "relaxed_in": "r²SCAN", "starting_structure": "a calculated one from the Alexandria database"}, "values": {"sites": {"Rh": {"Vzz_1e21_V_per_m2": -7.56, "asymmetry": 0.06}, "Pd": {"Vzz_1e21_V_per_m2": -7.7, "asymmetry": 0.18, "isotope": "105Pd", "quadrupole_coupling_size_MHz": 123, "highest_NQR_line_MHz": 36.6}, "Au": {"Vzz_1e21_V_per_m2": -17.2, "asymmetry": 0.34, "Vzz_axis": "along a", "isotope": "197Au", "quadrupole_coupling_size_MHz": 227, "highest_NQR_line_MHz": 116}, "Sn": {"Vzz_1e21_V_per_m2": 8.53, "asymmetry": 0.36}}}, "ground_state": {"method": "r²SCAN", "program": "our DFT code", "energy_above_hull_meV_per_atom": 47, "magnetic_order": "none"}, "notes_on_the_results": {"notes": ["By Löwdin's projections in our DFT code, Au's d orbitals hold 9.66 electrons, and dxy + dx²−y² − (dxz + dyz)/2 − dz² is −0.03, with z along the axis of Vzz. These counts move charge from anions to cations, so they compare only between sites with like neighbours, and to about 0.03 electron. A positive imbalance makes Vzz more positive, but uneven p orbitals, which aren't counted, often outweigh it.", "The gradient at Pd is what is left of large parts that cancel. In our repeats of gradients over 0.3 × 10²¹ V/m² that passed our other checks, our DFT code's and VASP's sizes differed by over a quarter at 3 of 36 sites of Pd.", "The gradient at Au is less sure than the known error says. Those of linear gold(I) were 11 to 38% too small, and those of square-planar gold(III) up to 1.9 mm/s off, most of all where the measured one is near zero.", "At Rh, Pd and Sn, a coarser mesh of k-points may change the gradient by up to a quarter, or by 0.04 × 10²¹ V/m² where it is small."]}, "run_times": {"this_property": ["Our DFT code, r²SCAN single point with electric field gradients (4 atoms, 15,120 k-points): 4.7 min on 4 vCPUs (Intel Xeon).", "Our DFT code, r²SCAN single point with electric field gradients on a coarser k-mesh as a check (4 atoms, 5,880 k-points): 42 s on 4 vCPUs (Intel Xeon).", "Our DFT code, r²SCAN single point (4 atoms, 3,168 k-points): 40 s on 4 vCPUs (AMD EPYC).", "Together these used 24 vCPU-minutes."]}}